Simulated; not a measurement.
{"formula": "Sr2Ca6Pt", "space_group": "Fm-3m", "property": "magnetic moments under pressure", "method": {"name": "r²SCAN, from cells of slightly less and more volume with the shape and atoms relaxed, at 0 K", "program": "dft", "known_error": "In our tests of r²SCAN on three strongly magnetic metals, the net moment's fall with pressure was within 12% of the measured one in two of them, but three times too small in YFe₂, and in 29 crystals whose d ln m/d ln V was 1 or more, another meta-GGA found no magnetic order in half, and typically differed by a factor of two in the rest."}, "notes": ["The values leave out spin–orbit coupling."], "caution": "The crystal's structure or ground state is in some doubt; see the notes after the results.", "structure": {"cell": {"a": 11.456}, "sites": [["Sr", "8c", 0.25, 0.25, 0.25], ["Ca", "24e", 0.2465, 0, 0], ["Pt", "4a", 0, 0, 0]], "relaxed_in": "r²SCAN", "starting_structure": "a calculated one from the Alexandria database"}, "values": {"log_moment_slope_with_log_volume": 2.21, "hydrostatic_bulk_modulus_GPa": 17.6}, "ground_state": {"method": "r²SCAN", "program": "dft", "energy_above_hull_meV_per_atom": 11, "magnetic_order": "ferromagnetic"}, "notes_on_the_results": {"notes": ["With 2% less and more volume (steps of 0.02 in ln V), and the shape and atoms relaxed, in the same magnetic order, the pressure changes by +0.37 and −0.34 GPa, which is a bulk modulus of 17.6 GPa.", "The integral of the spin density's size, which is 0.18 μB per atom, changes by −4.83% when squeezed and by +4.02% when stretched, so d ln m/d ln V is 2.21. The net moment changes by −0.034 and +0.025 μB per formula unit.", "The remaining notes are on the crystal's structure and ground state.", "DFT often gives a metal weak moments that the real one lacks, so this one's may not be real."]}, "run_times": {"this_property": ["r²SCAN relaxation in a fixed cell, 3 runs (9 atoms, 6×6×6 k-mesh, spin-polarised): from 20 s (1 step) to 31 s (3 steps) on 16 vCPUs (Intel Xeon), summing to 82 s."]}}